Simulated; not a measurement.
{"material": "Na on AlAs(001)", "family": "semiconductors under one contact", "design": {"semiconductor": "AlAs", "face": "(001)", "contact": "Na"}, "name": "Na on AlAs(001)", "semiconductor": "AlAs", "semiconductor_face": "(001)", "contact": "Na", "contact_structure": "bcc", "contact_space_group": "Im-3m", "spin": "none, so any magnetic order is left out", "terminating_element": null, "segregated_element": null, "method": "Periodic cells of alternating semiconductor and contact, each with two interfaces and its own orientation of the contact, which takes the strain. The learned potential PET-MAD chose each cell's endings and arrangement. Our DFT code then relaxed all but the semiconductor's middle in r²SCAN (PAW, 480 eV). A barrier joins r²SCAN's Fermi level to the bulk's HSE06 band edges through the electrostatic potential in that middle, with spin–orbit coupling in the valence edge. It and the interface energy are means of the cell's two interfaces. The interface energy is against the bulk semiconductor and the strained contact, whose strain energy is the learned potential's, at the chemical potentials given, which are in the middle of any range that is left free, and against the pure element for any added atoms. That with no reservoir has each cell at the potentials that favour it least, of those that the two crystals allow. A relaxation has settled once its forces are under 0.12 eV/Å and the next step promises under 0.03 eV, or once they are under 0.35 eV/Å and two steps have gained under 0.03 eV.", "check_against_measurements": {"summary": "The calculated electron barriers were compared with 84 published values, for cleanly laid metals and a few silicides on 16 semiconductors, and their difference between two semiconductors under one contact was 0.42 eV off (root mean square), or 0.38 eV without two partly finished cases. Diamond, SiC, GaN and ZnO were then set aside, as their barriers had been 0.6 to 1.2 eV off in separate checks of changing the contact, and on the other eleven it was 0.30 eV off, against 0.58 eV for predicting none, with barriers that were 0.16 eV too low on average, and nearly 0.4 eV on ZnS, ZnTe and CdTe. The difference between two contacts on one III–V crystal was worse than predicting none, and so was that between two nitrides or other such compounds on Si or Ge. On Ge, counting a later comparison, six of the seven contacts that were calculated under 0.35 eV measure 0.49 to 0.60. The ordered alloys, InAs, GaSb, AlSb, AlP, BP, BAs, BeTe, CdSe, the polar faces of CdS, compound contacts on any of these but Si and Ge, hole barriers, interface energies and the effect of changing the face are unchecked.", "properties": {"electron barrier": {"bar": "missed, with an error in a change of 0.42 eV, against a bar of 0.40 and 1.50 for predicting no change, once two partly finished cases are counted", "least_change_taken_as_resolved": "0.45 eV"}}, "failed": {"a barrier's change between two contacts on one III–V crystal": "an error in a change of 0.22 eV, against a bar of 0.40 and 0.17 for predicting no change", "a barrier's change between two nitrides or other such compounds on Si or Ge": "an error in a change of 0.36 eV, against a bar of 0.40 and 0.26 for predicting no change"}}, "notes": ["arsenic's chemical potential is against its layers as r²SCAN relaxed them, which lie much further apart than in grey arsenic", "every interface is clean and at 0 K; the search lets the outer 3 to 4 Å of each crystal mix, which for a reactive metal can take up most or all of the contact, as that may be only 11 Å thick", "the search is short and can miss the lowest arrangement, and the barriers have no image lowering or band bending", "the k-mesh is shifted to leave out the zone's centre, so states at a band's very edge aren't sampled; a negative barrier means that the Fermi level lies in the band, and its size is rough", "VASP supplied the band edges' small steps from the k-mesh to the true extrema, and the spin–orbit shift"], "caution": "Some of these results are doubtful; see the notes after them.", "electron_barrier_eV": 0.6, "hole_barrier_eV": 1.39, "hse06_band_gap_eV": 1.99, "interface_energy_J_per_m2": -0.24, "interface_energy_with_no_reservoir_J_per_m2": 0.24, "values_are": "means over the cells", "cells_without_a_result": 0, "barrier_standard_error_eV": 0.12, "barrier_standard_error_is": "from these cells' scatter", "chemical_potentials_against_the_elements_eV": {"Al": -0.63, "As": -0.63, "Na": 0.0}, "cells": [{"contact_face": "(110)", "contact_strains_percent": [-4.0, -5.0], "area_angstrom2": 80.6, "formula": "Al40As48Na33", "electron_barrier_eV": 0.88, "hole_barrier_eV": 1.12, "interface_energy_J_per_m2": -0.34, "rough_electron_barriers_at_the_semiconductors_upper_and_lower_faces_from_the_field_in_its_middle_eV": [0.77, 0.98], "k_mesh": [6, 2, 1], "largest_force_eV_per_angstrom": 0.051, "relaxation_settled": true, "thickest_mixed_layer_angstrom": 3.4, "contact_atoms": 33, "contact_atoms_over_3.6_angstrom_from_the_semiconductors": 8, "structure_from_the_learned_potential": {"lattice_angstrom": [[4.014, 4.014, 0.0], [-12.041, 8.028, 0.0], [-5.004, -1.502, 38.394]], "species": ["As", "Na", "As", "Na", "Na", "Na", "Na", "Na", "Na", "As", "As", "As", "As", "As", "Al", "Al", "Al", "Al", "Al", "As", "As", "As", "As", "As", "Al", "Al", "Al", "Al", "Al", "As", "As", "As", "As", "As", "Al", "Al", "Al", "Al", "Al", "As", "As", "As", "As", "As", "Al", "Al", "Al", "Al", "Al", "As", "As", "As", "As", "As", "Al", "Al", "Al", "Al", "Al", "As", "As", "As", "As", "As", "Al", "Al", "Al", "Al", "Al", "As", "As", "As", "As", "As", "Al", "Al", "Al", "Al", "Al", "As", "As", "As", "As", "As", "Al", "Al", "Al", "Al", "Al", "As", "As", "As", "As", "As", "Na", "Na", "Na", "Na", "Na", "As", "Na", "Na", "Na", "Na", "Na", "Na", "Na", "Na", "Na", "Na", "Na", "Na", "Na", "Na", "Na", "Na", "Na", "Na", "Na", "Na", "Na"], "cartesian_positions_angstrom": [[-4.78, 8.04, -15.56], [-3.456, 5.675, -14.265], [-0.028, 6.334, -13.834], [-7.359, 6.509, -14.549], [-10.423, 7.768, -12.736], [-2.049, 3.988, -12.111], [1.7, 3.803, -12.465], [-5.404, 8.382, -12.684], [-5.824, 4.114, -12.202], [-0.06, 1.677, -11.609], [-0.026, 5.857, -11.335], [-4.004, 6.248, -11.46], [-8.01, 9.363, -11.433], [-7.992, 6.76, -11.384], [-1.929, 1.902, -10.002], [-2.108, 6.086, -9.93], [-10.142, 9.826, -10.038], [-5.915, 6.231, -9.927], [-6.024, 10.045, -9.904], [1.985, 3.892, -8.615], [-1.995, 3.979, -8.597], [-6.011, 4.12, -8.56], [-10.108, 7.988, -8.455], [-5.951, 8.11, -8.411], [-3.992, 4.013, -7.135], [-0.01, 3.997, -7.142], [3.928, 3.98, -7.087], [-8.037, 8.043, -7.087], [-3.936, 8.057, -7.045], [-0.018, 1.997, -5.695], [-8.018, 6.048, -5.658], [-8.043, 10.027, -5.66], [0.003, 6.013, -5.709], [-3.995, 6.013, -5.685], [-6.021, 10.034, -4.257], [-2.007, 6.021, -4.257], [-6.021, 6.021, -4.257], [-10.034, 10.034, -4.257], [-2.007, 2.007, -4.257], [-10.034, 8.028, -2.838], [-2.007, 8.028, -2.838], [-6.021, 8.028, -2.838], [2.007, 4.014, -2.838], [-2.007, 4.014, -2.838], [-4.014, 8.028, -1.419], [0.0, 4.014, -1.419], [-4.014, 4.014, -1.419], [-8.028, 8.028, -1.419], [4.014, 4.014, -1.419], [-8.028, 6.021, 0.0], [0.0, 6.021, 0.0], [-4.014, 6.021, 0.0], [-8.028, 10.034, 0.0], [0.0, 2.007, 0.0], [-2.007, 6.021, 1.419], [2.007, 2.007, 1.419], [-2.007, 2.007, 1.419], [-6.021, 6.021, 1.419], [-6.021, 10.034, 1.419], [-2.007, 8.028, 2.838], [2.007, 4.014, 2.838], [-2.007, 4.014, 2.838], [-6.021, 8.028, 2.838], [-10.034, 8.028, 2.838], [0.0, 4.014, 4.257], [-8.028, 8.028, 4.257], [4.014, 4.014, 4.257], [-4.014, 4.014, 4.257], [-4.014, 8.028, 4.257], [0.002, 6.004, 5.66], [-8.039, 10.038, 5.724], [0.011, 1.99, 5.69], [-4.001, 6.033, 5.661], [-8.03, 6.04, 5.694], [-2.0, 6.004, 7.052], [-2.018, 1.891, 7.066], [-5.997, 6.12, 7.069], [-6.011, 10.084, 7.148], [-10.05, 10.016, 7.166], [-5.971, 4.065, 8.396], [-2.048, 3.927, 8.415], [-5.937, 8.075, 8.585], [1.918, 3.99, 8.626], [-10.031, 8.036, 8.638], [-4.013, 4.061, 9.826], [-0.189, 3.766, 9.953], [-3.828, 8.2, 9.92], [-7.951, 8.113, 10.026], [-8.094, 12.003, 10.049], [-0.809, 5.973, 11.28], [-3.394, 6.043, 11.283], [-7.688, 6.078, 11.526], [-0.228, 1.946, 11.576], [-8.061, 10.061, 11.607], [-9.994, 8.0, 12.184], [-5.852, 8.317, 12.228], [1.783, 3.997, 12.287], [-5.598, 4.484, 12.548], [-2.182, 3.615, 12.808], [-0.437, 6.0, 13.843], [-1.811, 4.496, 16.325], [-5.239, 4.041, 16.195], [-3.455, 6.477, 14.206], [-7.8, 6.257, 14.514], [-7.865, 10.163, 14.564], [0.391, 1.957, 14.499], [1.498, 4.955, 15.938], [-3.315, 5.947, 19.8], [-6.841, 5.52, 18.94], [-5.524, 8.09, 16.864], [-9.593, 7.98, 16.949], [3.389, 3.025, 18.415], [-0.162, 2.421, 18.661], [0.232, 6.341, 18.948], [-6.822, 6.241, 22.452], [-10.059, 4.984, 20.444], [-9.505, 8.28, 20.524], [-0.042, 0.293, 22.55], [0.698, 3.923, 21.635], [-2.069, 4.564, 23.966], [-4.897, 3.386, 22.123]]}, "structure_relaxed_in_r2scan": {"lattice_angstrom": [[4.014, 4.014, 0.0], [-12.041, 8.028, 0.0], [-5.057, -1.504, 38.468]], "species": ["As", "Na", "As", "Na", "Na", "Na", "Na", "Na", "Na", "As", "As", "As", "As", "As", "Al", "Al", "Al", "Al", "Al", "As", "As", "As", "As", "As", "Al", "Al", "Al", "Al", "Al", "As", "As", "As", "As", "As", "Al", "Al", "Al", "Al", "Al", "As", "As", "As", "As", "As", "Al", "Al", "Al", "Al", "Al", "As", "As", "As", "As", "As", "Al", "Al", "Al", "Al", "Al", "As", "As", "As", "As", "As", "Al", "Al", "Al", "Al", "Al", "As", "As", "As", "As", "As", "Al", "Al", "Al", "Al", "Al", "As", "As", "As", "As", "As", "Al", "Al", "Al", "Al", "Al", "As", "As", "As", "As", "As", "Na", "Na", "Na", "Na", "Na", "As", "Na", "Na", "Na", "Na", "Na", "Na", "Na", "Na", "Na", "Na", "Na", "Na", "Na", "Na", "Na", "Na", "Na", "Na", "Na", "Na", "Na"], "cartesian_positions_angstrom": [[-4.782, 8.009, -15.533], [-3.472, 5.634, -14.286], [0.0, 6.34, -13.809], [-7.4, 6.521, -14.568], [-10.446, 7.771, -12.822], [-2.059, 3.977, -12.133], [1.693, 3.81, -12.523], [-5.388, 8.379, -12.696], [-5.83, 4.091, -12.238], [-0.054, 1.687, -11.572], [-0.028, 5.831, -11.318], [-3.996, 6.234, -11.43], [-8.007, 9.34, -11.39], [-7.998, 6.751, -11.354], [-1.924, 1.9, -9.984], [-2.097, 6.092, -9.908], [-10.14, 9.832, -10.02], [-5.916, 6.227, -9.92], [-6.026, 10.046, -9.891], [1.985, 3.891, -8.592], [-1.99, 3.986, -8.577], [-6.017, 4.124, -8.544], [-10.107, 7.99, -8.439], [-5.954, 8.106, -8.403], [-3.994, 4.016, -7.138], [-0.006, 3.998, -7.135], [3.933, 3.987, -7.08], [-8.037, 8.039, -7.089], [-3.942, 8.057, -7.044], [-0.014, 2.003, -5.682], [-8.019, 6.047, -5.649], [-8.041, 10.027, -5.654], [0.002, 6.015, -5.702], [-3.998, 6.012, -5.678], [-6.021, 10.034, -4.257], [-2.007, 6.021, -4.257], [-6.021, 6.021, -4.257], [-10.034, 10.034, -4.257], [-2.007, 2.007, -4.257], [-10.034, 8.028, -2.838], [-2.007, 8.028, -2.838], [-6.021, 8.028, -2.838], [2.007, 4.014, -2.838], [-2.007, 4.014, -2.838], [-4.014, 8.028, -1.419], [0.0, 4.014, -1.419], [-4.014, 4.014, -1.419], [-8.028, 8.028, -1.419], [4.014, 4.014, -1.419], [-8.028, 6.021, 0.0], [0.0, 6.021, 0.0], [-4.014, 6.021, 0.0], [-8.028, 10.034, 0.0], [0.0, 2.007, 0.0], [-2.007, 6.021, 1.419], [2.007, 2.007, 1.419], [-2.007, 2.007, 1.419], [-6.021, 6.021, 1.419], [-6.021, 10.034, 1.419], [-2.007, 8.028, 2.838], [2.007, 4.014, 2.838], [-2.007, 4.014, 2.838], [-6.021, 8.028, 2.838], [-10.034, 8.028, 2.838], [0.0, 4.014, 4.257], [-8.028, 8.028, 4.257], [4.014, 4.014, 4.257], [-4.014, 4.014, 4.257], [-4.014, 8.028, 4.257], [-0.002, 6.007, 5.653], [-8.031, 10.038, 5.71], [0.009, 1.991, 5.686], [-4.003, 6.032, 5.653], [-8.032, 6.039, 5.682], [-2.002, 6.011, 7.058], [-2.024, 1.902, 7.065], [-5.999, 6.123, 7.061], [-6.01, 10.079, 7.142], [-10.044, 10.014, 7.159], [-5.972, 4.074, 8.38], [-2.049, 3.936, 8.408], [-5.938, 8.073, 8.567], [1.919, 3.995, 8.601], [-10.035, 8.034, 8.618], [-4.02, 4.073, 9.824], [-0.185, 3.776, 9.946], [-3.833, 8.2, 9.906], [-7.948, 8.109, 10.009], [-8.096, 12.007, 10.034], [-0.819, 5.99, 11.268], [-3.392, 6.053, 11.253], [-7.698, 6.081, 11.481], [-0.226, 1.951, 11.54], [-8.052, 10.06, 11.543], [-9.992, 8.007, 12.225], [-5.852, 8.316, 12.296], [1.774, 4.009, 12.355], [-5.594, 4.518, 12.578], [-2.178, 3.598, 12.834], [-0.449, 6.002, 13.822], [-1.792, 4.528, 16.408], [-5.23, 3.998, 16.228], [-3.468, 6.473, 14.253], [-7.819, 6.299, 14.494], [-7.888, 10.153, 14.562], [0.431, 1.887, 14.54], [1.511, 4.944, 15.94], [-3.301, 5.944, 19.728], [-6.846, 5.545, 18.891], [-5.55, 8.094, 16.848], [-9.57, 7.934, 17.007], [3.404, 3.009, 18.404], [-0.084, 2.407, 18.563], [0.332, 6.324, 19.019], [-6.89, 6.215, 22.485], [-10.001, 5.014, 20.462], [-9.507, 8.29, 20.586], [-0.085, 0.248, 22.54], [0.553, 3.848, 21.671], [-2.072, 4.601, 23.99], [-4.84, 3.371, 22.173]]}}, {"contact_face": "(110)", "contact_strains_percent": [0.8, -5.0], "area_angstrom2": 96.7, "formula": "Al48As56Na40", "electron_barrier_eV": 0.36, "hole_barrier_eV": 1.64, "interface_energy_J_per_m2": -0.18, "rough_electron_barriers_at_the_semiconductors_upper_and_lower_faces_from_the_field_in_its_middle_eV": [0.41, 0.31], "k_mesh": [4, 2, 1], "largest_force_eV_per_angstrom": 0.109, "relaxation_settled": true, "thickest_mixed_layer_angstrom": 3.9, "contact_atoms": 40, "contact_atoms_over_3.6_angstrom_from_the_semiconductors": 12, "structure_from_the_learned_potential": {"lattice_angstrom": [[8.028, 0.0, 0.0], [0.0, 12.041, 0.0], [-2.006, 4.005, 38.493]], "species": ["As", "Na", "Na", "Na", "Na", "Na", "Na", "Na", "As", "As", "As", "As", "As", "Na", "As", "Na", "Al", "Al", "Al", "Al", "Al", "Al", "As", "As", "As", "As", "As", "As", "Al", "Al", "Al", "Al", "Al", "Al", "As", "As", "As", "As", "As", "As", "Al", "Al", "Al", "Al", "Al", "Al", "As", "As", "As", "As", "As", "As", "Al", "Al", "Al", "Al", "Al", "Al", "As", "As", "As", "As", "As", "As", "Al", "Al", "Al", "Al", "Al", "Al", "As", "As", "As", "As", "As", "As", "Al", "Al", "Al", "Al", "Al", "Al", "As", "As", "As", "As", "As", "As", "Al", "Al", "Al", "Al", "Al", "Al", "As", "As", "As", "As", "As", "As", "Al", "Al", "Al", "Al", "Al", "Al", "Na", "As", "As", "As", "As", "As", "Na", "Na", "Na", "Na", "Na", "Na", "As", "As", "Na", "Na", "Na", "Na", "Na", "Na", "Na", "Na", "Na", "Na", "Na", "Na", "Na", "Na", "Na", "Na", "Na", "Na", "Na", "Na", "Na", "Na", "Na", "Na"], "cartesian_positions_angstrom": [[4.004, 4.415, -14.924], [0.039, 9.171, -14.199], [5.794, 6.408, -13.629], [2.223, 6.383, -13.616], [5.934, 2.7, -13.525], [2.093, 2.702, -13.515], [5.954, 11.426, -12.552], [2.083, 11.433, -12.548], [8.027, 1.545, -11.73], [4.016, 1.468, -11.646], [8.023, 6.96, -11.479], [4.009, 7.025, -11.378], [4.012, 9.535, -11.282], [4.018, 4.22, -11.27], [8.027, 9.517, -11.278], [8.028, 4.189, -10.933], [2.013, 1.766, -10.194], [6.016, 1.766, -10.193], [6.009, 6.398, -9.962], [2.012, 6.397, -9.961], [6.006, 9.871, -9.798], [2.018, 9.871, -9.796], [6.008, 4.041, -8.837], [2.024, 4.04, -8.838], [6.035, 11.992, -8.55], [1.995, 11.993, -8.551], [6.035, 8.044, -8.239], [1.992, 8.043, -8.238], [8.03, 4.018, -7.264], [4.016, 4.017, -7.253], [4.015, 0.002, -7.132], [8.029, 12.042, -7.114], [4.014, 8.02, -6.914], [8.028, 8.023, -6.888], [4.014, 2.037, -5.754], [4.014, 5.938, -5.683], [4.013, 10.082, -5.643], [8.028, 2.043, -5.752], [8.028, 5.931, -5.68], [8.027, 10.086, -5.629], [6.021, 10.034, -4.257], [6.021, 2.007, -4.257], [6.021, 6.021, -4.257], [2.007, 10.034, -4.257], [2.007, 2.007, -4.257], [2.007, 6.021, -4.257], [6.021, 0.0, -2.838], [6.021, 4.014, -2.838], [6.021, 8.028, -2.838], [2.007, 12.041, -2.838], [2.007, 4.014, -2.838], [2.007, 8.028, -2.838], [0.0, 8.028, -1.419], [0.0, 0.0, -1.419], [0.0, 4.014, -1.419], [4.014, 8.028, -1.419], [4.014, 0.0, -1.419], [4.014, 4.014, -1.419], [0.0, 10.034, 0.0], [0.0, 2.007, 0.0], [0.0, 6.021, 0.0], [4.014, 10.034, 0.0], [4.014, 2.007, 0.0], [4.014, 6.021, 0.0], [2.007, 6.021, 1.419], [2.007, 10.034, 1.419], [2.007, 2.007, 1.419], [6.021, 6.021, 1.419], [6.021, 10.034, 1.419], [6.021, 2.007, 1.419], [2.007, 8.028, 2.838], [2.007, 0.0, 2.838], [2.007, 4.014, 2.838], [6.021, 8.028, 2.838], [6.021, 0.0, 2.838], [6.021, 4.014, 2.838], [4.014, 4.014, 4.257], [4.014, 8.028, 4.257], [4.014, 0.0, 4.257], [8.028, 4.014, 4.257], [8.028, 8.028, 4.257], [8.028, 0.0, 4.257], [4.016, 6.019, 5.679], [4.017, 10.033, 5.702], [4.015, 2.013, 5.687], [8.021, 6.017, 5.722], [8.03, 10.034, 5.667], [8.024, 2.006, 5.676], [1.995, 1.977, 7.081], [2.036, 6.024, 7.096], [1.984, 10.071, 7.089], [6.03, 1.991, 7.094], [6.051, 10.058, 7.093], [5.984, 6.017, 7.12], [5.992, 0.006, 8.548], [6.071, 8.034, 8.549], [1.987, 3.998, 8.555], [1.978, 12.05, 8.556], [1.998, 8.042, 8.549], [6.054, 4.006, 8.571], [4.025, 3.216, 9.644], [4.053, 8.778, 9.664], [7.989, 0.17, 9.998], [3.983, 11.987, 10.013], [8.039, 7.932, 10.09], [0.012, 3.993, 10.106], [2.898, 6.046, 10.708], [7.979, 10.077, 11.318], [3.975, 1.896, 11.579], [0.074, 6.013, 11.583], [7.95, 2.042, 11.603], [3.979, 10.048, 11.618], [5.858, 4.167, 12.184], [1.935, -0.031, 12.336], [6.001, -0.049, 12.347], [5.922, 7.952, 12.546], [1.949, 3.859, 12.538], [1.964, 8.184, 12.774], [7.977, 10.255, 13.792], [3.919, 5.77, 13.711], [7.973, 8.047, 15.643], [6.039, 5.123, 15.607], [7.953, 1.544, 14.558], [5.813, 10.968, 15.63], [4.018, 7.885, 15.652], [1.969, 5.131, 15.742], [4.089, 2.568, 14.543], [2.14, 10.989, 15.599], [5.997, 8.092, 18.636], [3.983, 5.035, 19.052], [6.003, 2.067, 17.997], [3.923, 11.086, 18.66], [1.988, 8.065, 18.663], [8.013, 5.089, 18.911], [2.003, 2.069, 17.875], [8.069, 11.11, 18.554], [4.137, 8.151, 21.65], [1.988, 5.536, 22.282], [3.83, 2.063, 21.388], [1.976, 10.828, 21.788], [7.873, 8.137, 21.656], [6.033, 4.791, 22.108], [8.218, 2.106, 21.324], [6.036, 11.239, 21.393]]}, "structure_relaxed_in_r2scan": {"lattice_angstrom": [[8.028, 0.0, 0.0], [0.0, 12.041, 0.0], [-1.989, 3.974, 38.468]], "species": ["As", "Na", "Na", "Na", "Na", "Na", "Na", "Na", "As", "As", "As", "As", "As", "Na", "As", "Na", "Al", "Al", "Al", "Al", "Al", "Al", "As", "As", "As", "As", "As", "As", "Al", "Al", "Al", "Al", "Al", "Al", "As", "As", "As", "As", "As", "As", "Al", "Al", "Al", "Al", "Al", "Al", "As", "As", "As", "As", "As", "As", "Al", "Al", "Al", "Al", "Al", "Al", "As", "As", "As", "As", "As", "As", "Al", "Al", "Al", "Al", "Al", "Al", "As", "As", "As", "As", "As", "As", "Al", "Al", "Al", "Al", "Al", "Al", "As", "As", "As", "As", "As", "As", "Al", "Al", "Al", "Al", "Al", "Al", "As", "As", "As", "As", "As", "As", "Al", "Al", "Al", "Al", "Al", "Al", "Na", "As", "As", "As", "As", "As", "Na", "Na", "Na", "Na", "Na", "Na", "As", "As", "Na", "Na", "Na", "Na", "Na", "Na", "Na", "Na", "Na", "Na", "Na", "Na", "Na", "Na", "Na", "Na", "Na", "Na", "Na", "Na", "Na", "Na", "Na", "Na"], "cartesian_positions_angstrom": [[4.001, 4.402, -14.853], [0.043, 9.166, -14.238], [5.862, 6.389, -13.692], [2.163, 6.393, -13.68], [5.969, 2.612, -13.619], [2.047, 2.628, -13.597], [5.93, 11.405, -12.711], [2.104, 11.411, -12.691], [8.028, 1.51, -11.64], [4.014, 1.44, -11.581], [8.028, 6.95, -11.437], [4.015, 7.036, -11.367], [4.014, 9.568, -11.239], [4.018, 4.227, -11.484], [8.028, 9.573, -11.264], [8.026, 4.181, -10.983], [2.013, 1.76, -10.176], [6.014, 1.76, -10.178], [6.013, 6.388, -9.976], [2.015, 6.386, -9.977], [6.018, 9.909, -9.792], [2.01, 9.907, -9.791], [6.001, 4.038, -8.812], [2.027, 4.038, -8.812], [6.032, 12.01, -8.501], [1.996, 12.008, -8.502], [6.033, 8.049, -8.25], [1.995, 8.047, -8.25], [8.028, 4.022, -7.282], [4.014, 4.022, -7.263], [4.014, 0.005, -7.111], [8.028, 12.046, -7.093], [4.014, 8.023, -6.934], [8.028, 8.02, -6.912], [4.014, 2.047, -5.733], [4.014, 5.942, -5.676], [4.014, 10.078, -5.63], [8.028, 2.055, -5.734], [8.028, 5.932, -5.674], [8.028, 10.077, -5.619], [6.021, 10.034, -4.257], [6.021, 2.007, -4.257], [6.021, 6.021, -4.257], [2.007, 10.034, -4.257], [2.007, 2.007, -4.257], [2.007, 6.021, -4.257], [6.021, 0.0, -2.838], [6.021, 4.014, -2.838], [6.021, 8.028, -2.838], [2.007, 12.041, -2.838], [2.007, 4.014, -2.838], [2.007, 8.028, -2.838], [0.0, 8.028, -1.419], [0.0, 0.0, -1.419], [0.0, 4.014, -1.419], [4.014, 8.028, -1.419], [4.014, 0.0, -1.419], [4.014, 4.014, -1.419], [0.0, 10.034, 0.0], [0.0, 2.007, 0.0], [0.0, 6.021, 0.0], [4.014, 10.034, 0.0], [4.014, 2.007, 0.0], [4.014, 6.021, 0.0], [2.007, 6.021, 1.419], [2.007, 10.034, 1.419], [2.007, 2.007, 1.419], [6.021, 6.021, 1.419], [6.021, 10.034, 1.419], [6.021, 2.007, 1.419], [2.007, 8.028, 2.838], [2.007, 0.0, 2.838], [2.007, 4.014, 2.838], [6.021, 8.028, 2.838], [6.021, 0.0, 2.838], [6.021, 4.014, 2.838], [4.014, 4.014, 4.257], [4.014, 8.028, 4.257], [4.014, 0.0, 4.257], [8.028, 4.014, 4.257], [8.028, 8.028, 4.257], [8.028, 0.0, 4.257], [4.018, 6.019, 5.662], [4.018, 10.034, 5.682], [4.016, 2.012, 5.668], [8.02, 6.018, 5.703], [8.033, 10.034, 5.658], [8.025, 2.008, 5.664], [2.002, 1.978, 7.085], [2.036, 6.022, 7.092], [1.992, 10.07, 7.096], [6.025, 1.992, 7.099], [6.047, 10.062, 7.097], [5.986, 6.017, 7.118], [5.995, 0.008, 8.529], [6.075, 8.035, 8.524], [1.988, 4.003, 8.528], [1.977, 12.051, 8.534], [2.002, 8.035, 8.526], [6.057, 4.007, 8.548], [4.025, 3.208, 9.629], [4.056, 8.795, 9.644], [7.991, 0.154, 10.001], [3.981, 11.994, 10.007], [8.044, 7.957, 10.071], [0.018, 3.975, 10.088], [2.93, 6.052, 10.775], [7.95, 10.072, 11.293], [3.974, 1.886, 11.55], [0.065, 6.009, 11.498], [7.949, 2.037, 11.561], [3.97, 10.061, 11.584], [5.862, 4.168, 12.232], [1.923, -0.048, 12.367], [5.998, -0.06, 12.385], [5.925, 7.966, 12.582], [1.934, 3.849, 12.596], [1.95, 8.202, 12.807], [7.966, 10.238, 13.768], [3.922, 5.79, 13.682], [7.987, 8.111, 15.72], [5.998, 5.114, 15.655], [7.958, 1.568, 14.573], [5.831, 10.979, 15.663], [4.012, 7.865, 15.679], [2.012, 5.125, 15.791], [4.077, 2.491, 14.586], [2.123, 10.985, 15.621], [5.998, 8.113, 18.644], [3.996, 5.01, 19.083], [6.009, 2.056, 17.973], [3.912, 11.128, 18.677], [1.996, 8.071, 18.627], [8.004, 5.059, 18.938], [1.997, 2.076, 17.819], [8.088, 11.145, 18.61], [4.157, 8.145, 21.702], [2.005, 5.46, 22.247], [3.838, 2.082, 21.432], [1.981, 10.845, 21.855], [7.863, 8.135, 21.72], [6.024, 4.755, 22.165], [8.214, 2.1, 21.369], [6.035, 11.264, 21.435]]}}, {"contact_face": "(211)", "contact_strains_percent": [3.5, -5.0], "area_angstrom2": 64.4, "formula": "Al32As39Na24", "electron_barrier_eV": 0.47, "hole_barrier_eV": 1.52, "interface_energy_J_per_m2": -0.21, "k_mesh": [6, 2, 1], "largest_force_eV_per_angstrom": 0.068, "relaxation_settled": true, "thickest_mixed_layer_angstrom": 1.7, "contact_atoms": 24, "contact_atoms_over_3.6_angstrom_from_the_semiconductors": 7, "structure_from_the_learned_potential": {"lattice_angstrom": [[4.014, 4.014, 0.0], [-8.028, 8.028, 0.0], [3.232, 0.745, 37.516]], "species": ["Na", "Na", "As", "Na", "Na", "Na", "Na", "As", "As", "As", "As", "Al", "Al", "Al", "Al", "As", "As", "As", "As", "Al", "Al", "Al", "Al", "As", "As", "As", "As", "Al", "Al", "Al", "Al", "As", "As", "As", "As", "Al", "Al", "Al", "Al", "As", "As", "As", "As", "Al", "Al", "Al", "Al", "As", "As", "As", "As", "Al", "Al", "Al", "Al", "As", "As", "As", "As", "Al", "Al", "Al", "Al", "As", "As", "As", "As", "Al", "Al", "Al", "Al", "As", "As", "As", "As", "Na", "Na", "Na", "Na", "As", "As", "Na", "Na", "Na", "Na", "Na", "Na", "Na", "Na", "Na", "Na", "Na", "Na", "Na", "Na"], "cartesian_positions_angstrom": [[0.093, 5.189, -14.47], [-4.718, 10.206, -14.36], [0.195, 2.284, -13.724], [-2.385, 3.707, -12.655], [-2.249, 7.917, -12.411], [2.479, 4.301, -12.435], [-5.973, 8.058, -12.299], [-4.056, 5.759, -11.638], [-3.99, 10.119, -11.549], [-0.028, 5.427, -11.36], [0.044, 2.808, -11.244], [-1.995, 9.985, -10.056], [-2.181, 5.88, -9.999], [-5.811, 10.168, -9.93], [1.905, 6.062, -9.828], [-6.013, 8.044, -8.643], [-2.026, 7.968, -8.628], [2.086, 4.06, -8.442], [-2.064, 4.02, -8.428], [-4.018, 8.024, -7.165], [-0.094, 8.019, -7.08], [-7.929, 8.032, -7.076], [0.011, 4.017, -7.068], [0.016, 2.007, -5.674], [-0.01, 6.02, -5.672], [-4.032, 6.034, -5.702], [-4.002, 10.015, -5.703], [-2.007, 10.034, -4.257], [2.007, 2.007, -4.257], [-2.007, 2.007, -4.257], [-2.007, 6.021, -4.257], [-6.021, 8.028, -2.838], [2.007, 4.014, -2.838], [-2.007, 4.014, -2.838], [-2.007, 8.028, -2.838], [0.0, 8.028, -1.419], [-4.014, 8.028, -1.419], [0.0, 0.0, -1.419], [0.0, 4.014, -1.419], [-4.014, 6.021, 0.0], [-4.014, 10.034, 0.0], [0.0, 2.007, 0.0], [0.0, 6.021, 0.0], [-2.007, 2.007, 1.419], [-2.007, 6.021, 1.419], [-2.007, 10.034, 1.419], [2.007, 2.007, 1.419], [-2.007, 4.014, 2.838], [-2.007, 8.028, 2.838], [-6.021, 8.028, 2.838], [2.007, 4.014, 2.838], [0.0, 0.0, 4.257], [0.0, 4.014, 4.257], [-4.014, 4.014, 4.257], [-4.014, 8.028, 4.257], [-0.004, 2.023, 5.671], [-0.004, 6.034, 5.709], [-3.991, 6.004, 5.698], [-4.025, 10.02, 5.675], [-2.013, 9.948, 7.059], [1.992, 2.038, 7.076], [-1.989, 2.085, 7.097], [-2.0, 6.0, 7.156], [-6.097, 7.976, 8.403], [2.045, 4.088, 8.491], [-2.03, 8.006, 8.603], [-1.921, 4.014, 8.648], [-4.191, 8.01, 9.865], [-4.004, 11.972, 9.92], [0.041, 7.914, 10.015], [0.168, 4.211, 10.042], [-4.501, 5.98, 11.328], [0.796, 2.004, 11.339], [-4.632, 10.001, 11.376], [0.132, 6.058, 11.641], [-2.238, 7.806, 12.019], [-1.927, 4.104, 12.505], [-6.456, 7.445, 12.789], [1.991, 4.372, 13.134], [-3.884, 6.067, 13.796], [0.36, 1.974, 13.812], [-4.45, 9.145, 14.361], [-0.935, 6.988, 14.482], [-7.213, 8.407, 16.2], [-1.519, 3.329, 15.793], [-4.386, 5.876, 16.573], [1.66, 3.738, 17.478], [-0.874, 6.43, 18.303], [-3.644, 9.119, 18.049], [-1.561, 3.04, 19.606], [-4.122, 5.644, 20.183], [-6.9, 8.348, 19.688], [-0.922, 6.5, 22.434], [-3.726, 9.224, 21.485], [-6.283, 11.691, 21.163]]}, "structure_relaxed_in_r2scan": {"lattice_angstrom": [[4.014, 4.014, 0.0], [-8.028, 8.028, 0.0], [3.209, 0.773, 37.539]], "species": ["Na", "Na", "As", "Na", "Na", "Na", "Na", "As", "As", "As", "As", "Al", "Al", "Al", "Al", "As", "As", "As", "As", "Al", "Al", "Al", "Al", "As", "As", "As", "As", "Al", "Al", "Al", "Al", "As", "As", "As", "As", "Al", "Al", "Al", "Al", "As", "As", "As", "As", "Al", "Al", "Al", "Al", "As", "As", "As", "As", "Al", "Al", "Al", "Al", "As", "As", "As", "As", "Al", "Al", "Al", "Al", "As", "As", "As", "As", "Al", "Al", "Al", "Al", "As", "As", "As", "As", "Na", "Na", "Na", "Na", "As", "As", "Na", "Na", "Na", "Na", "Na", "Na", "Na", "Na", "Na", "Na", "Na", "Na", "Na", "Na"], "cartesian_positions_angstrom": [[0.08, 5.176, -14.503], [-4.696, 10.196, -14.403], [0.228, 2.275, -13.708], [-2.407, 3.716, -12.704], [-2.247, 7.924, -12.526], [2.48, 4.3, -12.457], [-5.982, 8.057, -12.372], [-4.052, 5.776, -11.573], [-3.995, 10.124, -11.5], [-0.022, 5.445, -11.332], [0.028, 2.778, -11.236], [-1.997, 9.983, -10.044], [-2.161, 5.896, -9.988], [-5.835, 10.159, -9.921], [1.912, 6.063, -9.831], [-6.015, 8.04, -8.613], [-2.026, 7.974, -8.593], [2.073, 4.059, -8.427], [-2.063, 4.023, -8.416], [-4.022, 8.025, -7.157], [-0.086, 8.021, -7.078], [-7.941, 8.035, -7.078], [0.006, 4.016, -7.074], [0.014, 2.009, -5.662], [-0.009, 6.02, -5.659], [-4.029, 6.035, -5.684], [-4.004, 10.019, -5.688], [-2.007, 10.034, -4.257], [2.007, 2.007, -4.257], [-2.007, 2.007, -4.257], [-2.007, 6.021, -4.257], [-6.021, 8.028, -2.838], [2.007, 4.014, -2.838], [-2.007, 4.014, -2.838], [-2.007, 8.028, -2.838], [0.0, 8.028, -1.419], [-4.014, 8.028, -1.419], [0.0, 0.0, -1.419], [0.0, 4.014, -1.419], [-4.014, 6.021, 0.0], [-4.014, 10.034, 0.0], [0.0, 2.007, 0.0], [0.0, 6.021, 0.0], [-2.007, 2.007, 1.419], [-2.007, 6.021, 1.419], [-2.007, 10.034, 1.419], [2.007, 2.007, 1.419], [-2.007, 4.014, 2.838], [-2.007, 8.028, 2.838], [-6.021, 8.028, 2.838], [2.007, 4.014, 2.838], [0.0, 0.0, 4.257], [0.0, 4.014, 4.257], [-4.014, 4.014, 4.257], [-4.014, 8.028, 4.257], [0.0, 2.022, 5.657], [-0.003, 6.032, 5.695], [-3.99, 6.005, 5.683], [-4.022, 10.023, 5.663], [-2.006, 9.95, 7.058], [1.996, 2.036, 7.076], [-1.985, 2.079, 7.091], [-2.001, 6.001, 7.153], [-6.09, 7.978, 8.377], [2.047, 4.083, 8.466], [-2.023, 8.009, 8.577], [-1.917, 4.011, 8.616], [-4.182, 8.009, 9.848], [-3.994, 11.979, 9.9], [0.046, 7.915, 9.996], [0.171, 4.19, 10.022], [-4.509, 5.984, 11.287], [0.802, 1.992, 11.326], [-4.613, 10.006, 11.32], [0.131, 6.052, 11.591], [-2.234, 7.816, 12.066], [-1.907, 4.08, 12.557], [-6.474, 7.429, 12.82], [1.976, 4.397, 13.199], [-3.885, 6.077, 13.753], [0.354, 1.99, 13.805], [-4.497, 9.165, 14.431], [-0.944, 6.97, 14.568], [-7.248, 8.41, 16.246], [-1.475, 3.3, 15.915], [-4.419, 5.903, 16.588], [1.67, 3.741, 17.57], [-0.909, 6.442, 18.379], [-3.649, 9.113, 18.068], [-1.558, 3.025, 19.62], [-4.139, 5.657, 20.149], [-6.906, 8.356, 19.677], [-0.946, 6.526, 22.339], [-3.715, 9.23, 21.433], [-6.266, 11.665, 21.159]]}}, {"contact_face": "(100)", "contact_strains_percent": [-5.0, -5.0], "area_angstrom2": 80.6, "formula": "Al40As47Na28", "electron_barrier_eV": 0.7, "hole_barrier_eV": 1.29, "interface_energy_J_per_m2": -0.21, "k_mesh": [4, 4, 1], "largest_force_eV_per_angstrom": 0.081, "relaxation_settled": true, "thickest_mixed_layer_angstrom": 1.5, "contact_atoms": 28, "contact_atoms_over_3.6_angstrom_from_the_semiconductors": 8, "structure_from_the_learned_potential": {"lattice_angstrom": [[4.014, 8.028, 0.0], [-8.028, 4.014, 0.0], [0.321, -1.224, 36.164]], "species": ["Na", "Na", "Na", "Na", "As", "Na", "Na", "Na", "Na", "Na", "As", "As", "As", "As", "As", "Al", "Al", "Al", "Al", "Al", "As", "As", "As", "As", "As", "Al", "Al", "Al", "Al", "Al", "As", "As", "As", "As", "As", "Al", "Al", "Al", "Al", "Al", "As", "As", "As", "As", "As", "Al", "Al", "Al", "Al", "Al", "As", "As", "As", "As", "As", "Al", "Al", "Al", "Al", "Al", "As", "As", "As", "As", "As", "Al", "Al", "Al", "Al", "Al", "As", "As", "As", "As", "As", "Al", "Al", "Al", "Al", "Al", "As", "As", "As", "As", "As", "Al", "Al", "Al", "Al", "Al", "As", "As", "As", "As", "As", "Na", "Na", "Na", "Na", "Na", "As", "Na", "Na", "Na", "Na", "Na", "Na", "Na", "Na", "Na", "Na", "Na", "Na", "Na", "Na"], "cartesian_positions_angstrom": [[0.998, 2.341, -14.566], [-0.95, 6.172, -14.544], [-4.11, 2.985, -14.424], [-3.915, 8.943, -14.431], [-4.036, 5.922, -13.629], [2.13, 8.038, -12.582], [-6.416, 3.956, -12.531], [-1.64, 4.054, -12.486], [-2.08, 7.993, -12.129], [-6.028, 7.98, -12.11], [0.041, 6.215, -11.598], [-0.018, 1.998, -11.559], [-4.027, 9.924, -11.531], [-4.025, 2.643, -11.346], [-4.018, 5.258, -11.198], [2.017, 6.088, -10.034], [-1.921, 2.084, -9.965], [-2.124, 10.12, -9.943], [-1.777, 5.929, -9.925], [-6.231, 5.887, -9.901], [-6.013, 8.02, -8.624], [-2.009, 8.02, -8.615], [1.994, 8.064, -8.571], [-1.936, 4.004, -8.445], [-6.079, 3.984, -8.408], [-4.017, 8.02, -7.158], [-0.012, 8.031, -7.139], [0.08, 4.012, -7.071], [-3.999, 4.019, -7.07], [3.939, 8.027, -7.048], [-0.001, 10.021, -5.69], [-4.013, 6.039, -5.692], [-4.027, 10.005, -5.69], [0.001, 2.011, -5.66], [0.011, 6.037, -5.691], [2.007, 6.021, -4.257], [-2.007, 2.007, -4.257], [-2.007, 6.021, -4.257], [-2.007, 10.034, -4.257], [-6.021, 6.021, -4.257], [2.007, 8.028, -2.838], [-2.007, 4.014, -2.838], [-2.007, 8.028, -2.838], [-6.021, 4.014, -2.838], [2.007, 4.014, -2.838], [-4.014, 8.028, -1.419], [4.014, 8.028, -1.419], [0.0, 4.014, -1.419], [0.0, 8.028, -1.419], [-4.014, 4.014, -1.419], [-4.014, 10.034, 0.0], [0.0, 2.007, 0.0], [0.0, 6.021, 0.0], [-4.014, 2.007, 0.0], [-4.014, 6.021, 0.0], [-2.007, 6.021, 1.419], [-2.007, 10.034, 1.419], [-6.021, 6.021, 1.419], [2.007, 6.021, 1.419], [-2.007, 2.007, 1.419], [-2.007, 8.028, 2.838], [-6.021, 4.014, 2.838], [2.007, 4.014, 2.838], [2.007, 8.028, 2.838], [-2.007, 4.014, 2.838], [0.0, 4.014, 4.257], [0.0, 8.028, 4.257], [-4.014, 4.014, 4.257], [-4.014, 8.028, 4.257], [0.0, 0.0, 4.257], [-0.004, 6.023, 5.66], [-4.032, 2.007, 5.693], [-4.031, 6.031, 5.692], [-3.985, 10.021, 5.69], [0.012, 2.005, 5.69], [2.008, 5.947, 7.047], [-2.012, 2.02, 7.072], [-2.004, 6.101, 7.071], [-6.026, 6.006, 7.139], [-1.999, 10.029, 7.158], [2.039, 7.968, 8.412], [-1.996, 4.085, 8.444], [1.965, 4.0, 8.566], [-6.017, 4.008, 8.616], [-1.999, 8.035, 8.626], [0.135, 7.814, 9.901], [-3.924, 4.245, 9.918], [3.93, 7.915, 9.955], [-0.078, 4.098, 9.968], [-4.089, 8.04, 10.029], [-3.25, 2.003, 11.203], [-0.63, 1.998, 11.363], [-3.922, 10.015, 11.536], [0.001, 6.002, 11.561], [-4.224, 6.062, 11.588], [-1.962, 8.024, 12.083], [-5.949, 3.88, 12.13], [-2.053, 4.378, 12.489], [2.056, 7.64, 12.546], [1.98, 4.128, 12.596], [-3.919, 1.996, 13.635], [-2.929, 10.081, 14.439], [-0.988, 1.914, 14.49], [-4.172, 5.153, 14.498], [-0.389, 7.063, 14.583], [2.451, 6.743, 16.784], [0.019, 10.169, 16.622], [-6.526, 5.21, 17.091], [-0.913, 4.504, 17.021], [-3.348, 7.499, 17.048], [-2.831, 10.33, 19.226], [-1.291, 1.557, 19.174], [-3.683, 4.679, 19.55], [1.879, 4.111, 19.274], [-0.408, 7.426, 19.077]]}, "structure_relaxed_in_r2scan": {"lattice_angstrom": [[4.014, 8.028, 0.0], [-8.028, 4.014, 0.0], [0.323, -1.221, 36.301]], "species": ["Na", "Na", "Na", "Na", "As", "Na", "Na", "Na", "Na", "Na", "As", "As", "As", "As", "As", "Al", "Al", "Al", "Al", "Al", "As", "As", "As", "As", "As", "Al", "Al", "Al", "Al", "Al", "As", "As", "As", "As", "As", "Al", "Al", "Al", "Al", "Al", "As", "As", "As", "As", "As", "Al", "Al", "Al", "Al", "Al", "As", "As", "As", "As", "As", "Al", "Al", "Al", "Al", "Al", "As", "As", "As", "As", "As", "Al", "Al", "Al", "Al", "Al", "As", "As", "As", "As", "As", "Al", "Al", "Al", "Al", "Al", "As", "As", "As", "As", "As", "Al", "Al", "Al", "Al", "Al", "As", "As", "As", "As", "As", "Na", "Na", "Na", "Na", "Na", "As", "Na", "Na", "Na", "Na", "Na", "Na", "Na", "Na", "Na", "Na", "Na", "Na", "Na", "Na"], "cartesian_positions_angstrom": [[1.0, 2.335, -14.66], [-0.904, 6.212, -14.604], [-4.101, 2.963, -14.472], [-3.927, 8.97, -14.507], [-4.027, 5.918, -13.592], [2.128, 8.027, -12.657], [-6.426, 3.958, -12.592], [-1.624, 4.06, -12.549], [-2.114, 7.97, -12.169], [-6.013, 7.971, -12.17], [0.04, 6.228, -11.542], [-0.017, 1.994, -11.51], [-4.031, 9.93, -11.475], [-4.022, 2.643, -11.324], [-4.014, 5.286, -11.178], [2.01, 6.088, -10.018], [-1.925, 2.086, -9.956], [-2.118, 10.128, -9.937], [-1.775, 5.935, -9.905], [-6.224, 5.894, -9.888], [-6.016, 8.024, -8.602], [-2.006, 8.03, -8.593], [1.992, 8.067, -8.55], [-1.94, 4.005, -8.427], [-6.076, 3.989, -8.391], [-4.017, 8.024, -7.16], [-0.012, 8.033, -7.137], [0.076, 4.012, -7.07], [-4.0, 4.021, -7.07], [3.94, 8.027, -7.049], [-0.001, 10.024, -5.68], [-4.013, 6.043, -5.684], [-4.027, 10.006, -5.68], [0.002, 2.011, -5.651], [0.01, 6.038, -5.68], [2.007, 6.021, -4.257], [-2.007, 2.007, -4.257], [-2.007, 6.021, -4.257], [-2.007, 10.034, -4.257], [-6.021, 6.021, -4.257], [2.007, 8.028, -2.838], [-2.007, 4.014, -2.838], [-2.007, 8.028, -2.838], [-6.021, 4.014, -2.838], [2.007, 4.014, -2.838], [-4.014, 8.028, -1.419], [4.014, 8.028, -1.419], [0.0, 4.014, -1.419], [0.0, 8.028, -1.419], [-4.014, 4.014, -1.419], [-4.014, 10.034, 0.0], [0.0, 2.007, 0.0], [0.0, 6.021, 0.0], [-4.014, 2.007, 0.0], [-4.014, 6.021, 0.0], [-2.007, 6.021, 1.419], [-2.007, 10.034, 1.419], [-6.021, 6.021, 1.419], [2.007, 6.021, 1.419], [-2.007, 2.007, 1.419], [-2.007, 8.028, 2.838], [-6.021, 4.014, 2.838], [2.007, 4.014, 2.838], [2.007, 8.028, 2.838], [-2.007, 4.014, 2.838], [0.0, 4.014, 4.257], [0.0, 8.028, 4.257], [-4.014, 4.014, 4.257], [-4.014, 8.028, 4.257], [0.0, 0.0, 4.257], [-0.002, 6.022, 5.649], [-4.034, 2.008, 5.683], [-4.029, 6.03, 5.679], [-3.982, 10.022, 5.678], [0.012, 2.006, 5.678], [2.011, 5.947, 7.045], [-2.012, 2.021, 7.067], [-2.002, 6.097, 7.067], [-6.024, 6.007, 7.134], [-2.001, 10.031, 7.159], [2.041, 7.973, 8.385], [-1.992, 4.08, 8.423], [1.968, 3.998, 8.543], [-6.019, 4.013, 8.592], [-1.998, 8.032, 8.597], [0.137, 7.82, 9.878], [-3.922, 4.243, 9.899], [3.925, 7.918, 9.937], [-0.076, 4.094, 9.952], [-4.081, 8.031, 10.006], [-3.273, 2.004, 11.168], [-0.632, 1.999, 11.328], [-3.912, 10.012, 11.465], [0.019, 6.004, 11.501], [-4.221, 6.061, 11.533], [-1.942, 8.036, 12.129], [-5.944, 3.878, 12.164], [-2.04, 4.388, 12.546], [2.069, 7.622, 12.603], [2.003, 4.141, 12.652], [-3.914, 2.006, 13.581], [-2.96, 10.071, 14.479], [-0.966, 1.909, 14.527], [-4.195, 5.2, 14.524], [-0.358, 7.073, 14.649], [2.471, 6.751, 16.752], [0.047, 10.173, 16.601], [-6.545, 5.194, 17.078], [-0.927, 4.513, 17.009], [-3.351, 7.477, 17.04], [-2.826, 10.313, 19.32], [-1.282, 1.566, 19.249], [-3.674, 4.671, 19.645], [1.862, 4.102, 19.366], [-0.4, 7.467, 19.152]]}}], "notes_on_the_results": {"notes": ["in cells 1, 2, 3 and 4 the two interfaces together are rich in the semiconductor's anions, as the search could choose among a face's endings and add atoms; a real contact with fewer to draw on could have another barrier", "in 3 of its 4 cells the two crystals have mixed, so the interface isn't abrupt: the barrier there is that of the mixed layer found, and not of the contact's own crystal and face, and the interface energy includes the heat of that reaction, as far as this thin cell and short search let it go", "the search could add or remove atoms at the chemical potentials given, as if from a reservoir, and the interface energy includes what that gained; had the two crystals been their only source, with pure elements left over, the same cells would give 0.24 J/m², or less if those elements reacted in turn", "in cells 1 and 3 the thin contact has sheared, changed its structure or lost its order, as most atoms in its middle have left its crystal's sites, and the interface energy includes what that gained"]}, "run_times": ["structure search with the learned potential PET-MAD, 8 runs (92 to 144 atoms): 329 to 575 s each on 16 vCPUs (AMD EPYC, Intel Xeon).", "r²SCAN relaxation in our DFT code, 4 runs (95 to 144 atoms): 55 to 223 s each on 16 vCPUs (AMD EPYC, Intel Xeon).", "r²SCAN single point in our DFT code (121 atoms): 377 s on 16 vCPUs (AMD EPYC).", "r²SCAN single point in our DFT code, 3 runs (95 to 144 atoms): 58 to 211 s each on 16 vCPUs (AMD EPYC, Intel Xeon)."]}